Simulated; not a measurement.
{"formula": "KPa2S3", "space_group": "P6_3/mmc", "property": "magnetic ground state among collinear orders", "method": {"name": "r²SCAN", "program": "dft", "known_error": "On compounds of Ce, Yb and the actinides in our tests, it told rightly whether a magnet has a net moment or is an antiferromagnet in 29 of 41, and gave moments to 30 of 43 that have no magnetic order. Its competing phases and elements may have used any of our builds. Put on one zero, their energies agreed within 0.13 meV per atom in nine of ten, but about one magnetic run in fifty ended in another state."}, "notes": ["The moments are spins alone, and a site's is that within a sphere whose radius is about 0.4 of its atom's shortest bond.", "The values with spin–orbit coupling rest on a further run, with no atom moved and the spins started along c. All the others leave it out.", "Few compounds of Pa have been made, so a missing competing phase is likelier than usual.", "A partly filled 5f shell has several states in r²SCAN, and a calculation can end in one that is up to 0.1 eV per atom above the lowest, with another gap and another ranking of the magnetic orders. In our tests, r²SCAN's volumes for metals with moments on uranium, plutonium or americium ran from 6% too small to 15% too large.", "DFT can miss strong correlation in the 5f bands of protactinium, so the real states at the Fermi level may be quite different."], "caution": "Some of these results are doubtful; see the notes after them.", "values": {"magnetic_order": "ferromagnetic", "kind_of_order_is_decided_in_this_method": false, "net_moment_μB_per_formula_unit": 0.94, "magnetisation_T": 0.076, "site_moments_μB": {"Pa": 0.36}, "with_spin_orbit": {"sizes_of_spin_moments_μB": {"Pa": 0.09}, "net_spin_moment_μB_per_formula_unit": 0.21}, "without_it_on_the_same_k_points": {"sizes_of_spin_moments_μB": {"Pa": 0.21}, "net_spin_moment_μB_per_formula_unit": 0.54}, "list_of_orders": [{"order": "spins opposed in none of the Pa–Pa pairs at 3.69 Å, none at 5.43 Å and all at 7.62 Å", "energy_meV_per_magnetic_atom": 0.0}, {"order": "parallel spins", "energy_meV_per_magnetic_atom": 0}, {"order": "spins opposed in half of the Pa–Pa pairs at 3.69 Å, half at 5.43 Å and half at 7.62 Å", "energy_meV_per_magnetic_atom": 3.3}, {"order": "spins opposed in all of the Pa–Pa pairs at 3.69 Å, all at 5.43 Å and all at 7.62 Å", "energy_meV_per_magnetic_atom": 6.9}]}, "structure": {"cell": {"a": 3.98, "c": 20.996}, "sites": [["K", "2b", 0, 0, 0.25], ["Pa", "4f", "1/3", "2/3", 0.0686], ["S", "2a", 0, 0, 0], ["S", "4f", "1/3", "2/3", 0.6454]], "relaxed_in": "r²SCAN", "starting_structure": "a guess, made by putting other elements into another crystal's structure, and relaxing or resizing it with learned potentials"}, "ground_state": {"method": "r²SCAN", "program": "dft", "energy_above_hull_meV_per_atom": 0}, "notes_on_the_results": {"notes": ["By their coarse meshes of k-points, the list's energies can be several meV off.", "The polarisation is averaged over about 0.1 eV, and is negative since it favours the minority spin.", "The moments on protactinium are the spins alone, without the orbital moment, which opposes the spin and is usually as large or larger. The real moments on protactinium, and their order, may be quite different, and in many such metals they vanish.", "The magnetic order is undecided, since the lowest states are too close to rank with confidence. One of them has opposed spins and no net moment, and the values are for another. The pairs that S bridges at over 140° are Pa–S–Pa at 5.43 Å (180°). DFT often gives a metal weak moments that the real one lacks, so this one's may not be real.", "This is the lowest state found from 11 collinear starts. The list's distances and energies, per Pa, are from rougher runs with fewer k-points, on the structure relaxed from parallel spins. With the full k-points, and relaxed only where that promised a gain, the best other state lies within 0.1 meV per Pa of it. The list leaves out further states, from +6.9 up.", "Its states at the Fermi level have no value with spin–orbit coupling, since the ground state and the further runs with it and without it don't all have the same net moment, which may or may not be the coupling's doing."]}}